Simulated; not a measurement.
{"formula": "ScOsGe2", "space_group": "Pbam", "property": "Mössbauer parameters", "of": {"nucleus": "189Os"}, "method": {"name": "r²SCAN", "program": "dft", "known_error": "These runs use's own PAW data, which differ from the ground state's."}, "notes": ["The parameters are for atoms at rest. Velocities are for the γ ray of 36.2 keV. The coupling is eQVzz, for the ground level's tabulated quadrupole moment Q of +860 mb (Stone, IAEA, INDC(NDS)-0833, 2021). A site's number counts its element's sites in the structure's order.", "The isomer shift is against a source of ¹⁸⁹Ir, from the density at the nucleus by a straight line that is fitted to the measured shifts of 5 sites. So few sites, none of them in an alloy, make the known error itself unsure, and three of them are complex ions, which we calculated in salts of our own choice. We haven't compared this nucleus's calculated couplings with measured ones.", "Spin–orbit coupling is left out, which can move the gradients at and beside Os. In our tests it moved some heavy elements' by next to nothing, and Bi's in Bi₂Se₃ by over half."], "structure": {"cell": {"a": 9.309, "b": 10.375, "c": 8.147}, "sites": [["Sc", "4g", 0.1641, 0.1777, 0], ["Sc", "8i", 0.1792, 0.4484, 0.2453], ["Os", "4e", 0, 0, 0.2473], ["Os", "8i", 0.0862, 0.7359, 0.2494], ["Ge", "4g", 0.0351, 0.6148, 0], ["Ge", "4g", 0.1343, 0.8969, 0], ["Ge", "4h", 0.0311, 0.6161, 0.5], ["Ge", "4h", 0.1305, 0.8995, 0.5], ["Ge", "8i", 0.1626, 0.1792, 0.3465]], "relaxed_in": "r²SCAN", "starting_structure": "a calculated one from the Materials Project"}, "values": {"sites": {"Os1": {"isomer_shift_mm_per_s": 0.62, "quadrupole_coupling_mm_per_s": -12.91, "Vzz_1e21_V_per_m2": -18.1, "asymmetry": 0.55, "Vzz_axis": "at 24° to its shortest bond (to Ge)"}, "Os2": {"isomer_shift_mm_per_s": 0.46, "quadrupole_coupling_mm_per_s": -4.84, "Vzz_1e21_V_per_m2": -6.8, "asymmetry": 0.42, "Vzz_axis": "at 86° to its shortest bond (to Ge)"}}, "mean_isomer_shift_mm_per_s": 0.51}, "ground_state": {"method": "r²SCAN", "program": "dft", "energy_above_hull_meV_per_atom": 0, "magnetic_order": "none"}, "notes_on_the_results": {"notes": ["By Löwdin's projections in the DFT code, Os1's d orbitals hold 7.18 electrons, and dxy + dx²−y² − (dxz + dyz)/2 − dz² is −0.08, with z along the axis of Vzz; Os2's d orbitals hold 7.20 electrons, and dxy + dx²−y² − (dxz + dyz)/2 − dz² is 0.00, with z along the axis of Vzz. These counts move charge from anions to cations, so they compare only between sites with like neighbours, and to about 0.03 electron. A positive imbalance makes Vzz more positive, but uneven p orbitals, which aren't counted, often outweigh it."]}, "run_times": {"this_property": ["r²SCAN single point with electric field gradients (48 atoms, 144 k-points): 3.0 min on 16 vCPUs (Intel Xeon).", "r²SCAN single point with electric field gradients on a coarser k-mesh as a check (48 atoms, 72 k-points): 1.9 min on 4 vCPUs (Intel Xeon).", "r²SCAN single point (48 atoms, 120 k-points): 2.4 min on 16 vCPUs (Intel Xeon).", "Together these used 94 vCPU-minutes."]}}